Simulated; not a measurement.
{"property": "binding energies and charge levels of a defect pair", "host": "wurtzite ZnO", "formula": "ZnO", "space_group": "P6_3mc", "defect": "In on a site of Zn next to Na on a site of Zn", "symbol": "In_Zn–Na_Zn", "method": "The defects' values and the gaps are calculated by DFT, and not measured. The main ones are the hybrid HSE06's, with PBE0's and r²SCAN's beside them where those were obtained. The program is the DFT code, a plane-wave PAW code, at 420 eV, with one mean-value k-point in each supercell. In every functional the cell is held at r²SCAN's lattice, and the host's sites and the distances between them are r²SCAN's. At each charge r²SCAN relaxed many starts in the small cell (sites, bonds made or broken, spins and random moves), and the best of those in the main cell. HSE06 then relaxed the best few at the charges that might be stable, with further starts where a carrier might settle on one atom. PBE0, whose gap is wider, relaxed HSE06's lowest states again. Charged cells have Kumagai and Oba's correction (Phys. Rev. B 89, 195205), by our own code, with the static permittivity. Band edges are the perfect crystal's in the same functional, a hybrid's from a coarse mesh plus r²SCAN's change to a fine one, and they aren't shifted to the measured gap. As a check of the size, r²SCAN's lowest structures were relaxed again in the large cell. There is no spin–orbit coupling, dispersion term or vibrational energy. Each run's spin is collinear and fixed. Open shells with no net spin were tried only on dangling bonds in a covalent crystal, or where some moments had turned over by themselves. Holes on separate anions were mostly tried only with parallel spins, so their net spin is undecided.", "known_error": "Against 60 measured levels of pairs, most of them in Si and none a deep one in an oxide, this method's HSE06 missed by 0.09 eV on average and by at most 0.42, so close levels or spins may be in the wrong order, and 14 of the 60 came out metastable or at or beyond a band's edge. Against 18 measured binding energies HSE06 missed by 0.21 eV on average and by at most 0.74, nearly always binding too strongly. Other functionals' values weren't checked against measurements. Levels in wide-gap oxides and nitrides are probably less sure, since they move with the share of exact exchange. The large cell moved about 95% of r²SCAN's levels and bindings by 0.09 eV or less, though it tends to move a layered host's further. Searching 61 defects again, with three times the random moves, found a lower state in HSE06 for 5 of them, by 0.2 to 0.5 eV, and at 7 of 183 stable charges.", "definitions": "The two parts are nearest neighbours of their kinds of site, and an interstitial lies beside its partner or on an atom beside it. A binding energy is the separate parts' energy less the pair's, so it's positive where they attract. At a fixed charge the parts share it in the cheapest way that their counted states allow, which may leave a hole (h⁺) or an electron (e⁻) to the crystal. At a given Fermi level each has its own stable charge, and electrons come and go at that level. A neutral defect is the lowest of its neutral state and its charged ones with their carriers given to the crystal, at the band's edge or self-trapped. Each charge has the lowest sites, shape and spin that were found for it, so a level may join states on unlike sites. Levels are thermodynamic. Stable charges, structures and unlabelled values are HSE06's. A level at or just beyond an edge is of a localised state, and may lie inside the real gap, above all where HSE06's is too narrow. Another functional's values are for the same charges, from its own valence band, and may lie outside its own gap. They're left out where no such state was obtained in it, or its lowest isn't counted. A state isn't counted if a carrier has over 30% of its weight spread on the far half of the atoms, so shallow, hydrogen-like levels are missing, and such a donor or acceptor shows as charged across the gap. Nor is one in which the host breaks down at an extreme charge, by joining its anions with more holes than the parts bring or by further atoms leaving their sites, though most that have a milder charge's shape do count, as do most pairs with v_O at +2. Such states weren't searched in full. A state's energy is its cell's less the perfect cell's, with its electrons exchanged at the valence band's top and no reservoir for its atoms. Its nearest atoms are in Å from its middle. An atom's moment is the spin in its share of the cell, which can be a neighbour's dangling bond's. A small v is a vacancy.", "notes_with_values_in_HSE06_unless_they_name_another_method": ["Some of these results are doubtful; see the notes after them."], "band_gap_eV": {"HSE06": 2.53, "PBE0": 3.21, "r2SCAN": 1.24}, "binding_energies": {"at_fixed_charge": [{"reaction": "In_Zn(+1) + Na_Zn(-1) → In_Zn–Na_Zn(0)", "binding_eV": {"HSE06": 0.5, "PBE0": 0.5, "r2SCAN": 0.48, "r2SCAN_in_the_large_cell": 0.47}}], "by_fermi_level_in_HSE06": [{"fermi_level": "the valence band's top", "reaction": "In_Zn(+1) + Na_Zn(-1) → In_Zn–Na_Zn(0)", "binding_eV": {"HSE06": 0.5}}, {"fermi_level": "mid-gap", "reaction": "In_Zn(+1) + Na_Zn(-1) → In_Zn–Na_Zn(0)", "binding_eV": {"HSE06": 0.5}}, {"fermi_level": "the conduction band's bottom", "reaction": "In_Zn(+1) + Na_Zn(-1) → In_Zn–Na_Zn(0)", "binding_eV": {"HSE06": 0.5}}], "between_neutral_defects_in_HSE06": {"binding_eV": {"HSE06": 3.03}, "with_their_carriers_in_the_crystal": ["In_Zn(+1)", "Na_Zn(-1)"]}, "further_apart_in_r2SCAN": {"charge": 0, "about": "Some pairings beyond nearest neighbours, on the nearest pair's kinds of site, each relaxed once at its spin, with no search. A negative energy means that it's bound more strongly.", "pairings": [{"sites_apart_Å": 4.56, "energy_above_the_nearest_pair_eV": {"r2SCAN": 0.13}}, {"sites_apart_Å": 4.56, "energy_above_the_nearest_pair_eV": {"r2SCAN": 0.14}}, {"sites_apart_Å": 4.56, "energy_above_the_nearest_pair_eV": {"r2SCAN": 0.15}}]}}, "stable_charges_in_HSE06": [0], "charge_transition_levels": [], "parts_alone": {"In_Zn": {"stable_charges_in_HSE06": [1], "charge_transition_levels": []}, "Na_Zn": {"stable_charges_in_HSE06": [-1], "charge_transition_levels": []}}, "states": [{"method": "HSE06", "charge": 0, "stable_for_fermi_levels_eV": [0.0, 2.53], "net_spin_μB": 0, "structure": "One In lies on a 4-fold site of Zn, with 4 O at 2.01 to 2.08 Å. One Na lies on a 4-fold site of Zn, with 4 O at 2.15 to 2.22 Å. Those two atoms are 3.28 Å apart.", "energy_eV": {"HSE06": -449.53}, "of_which_Kumagai_Oba_correction_eV": 0, "nearest_atoms": ["In -0.84 0.49 1.32", "Na 0.84 -0.49 -1.32", "O 0.86 -0.50 0.90", "O -2.54 -0.49 0.72", "O -0.84 2.45 0.73", "O -0.85 0.49 3.40", "O 2.60 0.60 -1.92", "O 0.79 -2.55 -1.93", "O -0.99 0.58 -1.82"]}], "search": {"charges_tried": [-2, -1, 0, 1, 2], "r2SCAN_relaxations_in_the_small_cell": 219, "r2SCAN_relaxations_in_the_main_cell": 10, "HSE06_relaxations": 10}, "host_crystal": {"lattice": "relaxed in r²SCAN", "primitive_cell_Å": ["3.2351 0.0000 0.0000", "-1.6176 2.8017 0.0000", "0.0000 0.0000 5.2112"], "atoms_Å": ["Zn 0.0000 1.8678 5.2096", "Zn 1.6176 0.9339 2.6040", "O 0.0000 1.8678 1.9767", "O 1.6176 0.9339 4.5823"], "static_permittivity_in_r2SCAN_xx_yy_zz": [8.8, 8.8, 9.7], "supercells": {"small": {"atoms": 72, "nearest_image_Å": 10}, "main": {"atoms": 140, "nearest_image_Å": 12.4, "matrix": [[2, 4, -1], [1, -3, -1], [-4, -3, -1]], "k_point": [0.23, -0.23, 0.25]}, "large": {"atoms": 280, "nearest_image_Å": 16}}}, "notes_on_the_results": {"notes_with_values_in_HSE06_unless_they_name_another_method": ["Na_Zn(+1) has a state whose carrier is too diffuse for this cell (37% of it is on the far half of the atoms), which isn't counted. As the cell gives it, it would be stable by up to 0.08 eV, so a level near that band may be missing.", "Na_Zn(0) has a state whose carrier is too diffuse for this cell (36% of it is on the far half of the atoms), which isn't counted. As the cell gives it, it would be stable by up to 0.20 eV, so a level near that band may be missing.", "HSE06 localised no hole on Na_Zn, so a deep level is probably missing. Published DFT with a correction for holes (Lany and Zunger, 2009, arXiv:0905.0018) puts the hole on one O, and (0/-1) at 0.79 eV above the valence band. If so, bindings between neutral defects or at a Fermi level under that one may be off by up to that much."]}, "run_times": ["search of many r²SCAN relaxations, four at a time, in the small cell, 8 runs (72 atoms): 377 to 1,985 s each on 16 vCPUs (AMD EPYC).", "r²SCAN relaxation, in the main cell, 15 runs: 40 to 183 s each on 8 vCPUs (AMD EPYC, Intel Xeon).", "HSE06 band edges, in the primitive cell (4 atoms): 8 s on 32 vCPUs (AMD EPYC).", "r²SCAN band edges, in the primitive cell, 2 runs (4 atoms): 5 to 10 s each on 32 vCPUs (AMD EPYC).", "HSE06 relaxation, in the main cell, 11 runs: 5 to 25 s each on one H100.", "r²SCAN relaxation, in the large cell: 57 s on 32 vCPUs (AMD EPYC).", "r²SCAN relaxation, in the large cell: 5 s on one H100.", "PBE0 relaxation, in the main cell, 3 runs: 5 to 12 s each on one H100.", "PBE0 band edges, in the primitive cell (4 atoms): 7 s on 32 vCPUs (AMD EPYC)."]}